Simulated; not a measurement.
{"formula": "La6MgCo3", "space_group": "Cmc2_1", "property": "orbital make-up of the electronic states", "method": {"name": "r²SCAN, with Löwdin's projections of the states", "program": "our DFT code", "known_error": "In our tests on 61 crystals, our DFT code and VASP agreed within 0.05 eV on a centre and 1 point on a share nine times in ten, but another choice of orbitals often changes a share by 10 to 60% of itself, and typically moves a centre by 0.1 eV, or by 0.3 for an early metal's d and 0.7 for a metal's p."}, "notes": ["Our DFT code projects the states on free atoms' orbitals, made orthogonal by Löwdin's method, and our own script averages over energy, so counts and shares are approximate.", "A shell's centre is the mean energy of the middle 80% of its filled states, over all its element's atoms, and its marks are the means around their 10% and 90% points. Its count includes its share of the bonds, so a formally empty shell has one too.", "Energies are from the Fermi level, and states are counted down to −12 eV, or −17 for La 5d. A shell may have gaps between its marks, so its centre is a mean and needn't be a level. Weight in a distant band can pull a mark far out, and the centre too.", "Densities of states are of both spins, and are converged to about 5%, except beside narrow peaks and in dips. Those at the Fermi level are averaged over about 0.1 eV, so beside a steep edge they take in its tail.", "The rest of the states lies in shells that aren't named, such as most elements' outer s, or in no orbital, as between the atoms. Most metals' empty p shells aren't projected on, so their neighbours' counts and shares take in part of that weight.", "The d shell of La is wide enough to take in part of the neighbours' states, so its weight in the filled states and at the Fermi level can be too high.", "The f shell of La is empty in the free atom, so its count is mixed in from other states, and its weight in the filled states and at the Fermi level depends much on the projection.", "The remaining notes are on the crystal's structure and ground state.", "r²SCAN puts the magnetic metals Cr, Fe and Co too low in energy beside many of their compounds, so one that has been made can seem unstable, most of all where that element is among its competing phases."], "caution": "The crystal's structure or ground state is in some doubt; see the notes after the results.", "values": {"filled_shells": {"La 5d": {"electrons_per_atom": 2.4, "centre_eV": -1.58, "lower_mark_eV": -2.8, "upper_mark_eV": -0.3}, "La 4f": {"electrons_per_atom": 0.2, "centre_eV": -1.29, "lower_mark_eV": -2.2, "upper_mark_eV": -0.3}, "Co 3d": {"electrons_per_atom": 7.9, "centre_eV": -1.55, "lower_mark_eV": -2.2, "upper_mark_eV": -0.9}}, "states_at_the_fermi_level_per_eV_per_atom": 0.78, "mean_states_per_eV_per_atom_in_ranges_from_the_fermi_level": {"−1.5 to 0 eV": 1.42, "−0.3 to 0 eV": 0.89, "0 to 0.3 eV": 0.73, "0 to 1.5 eV": 1.09}, "shares_at_the_fermi_level_percent": {"La 5d": 57, "Co 3d": 19, "La 4f": 6, "the rest": 18}, "states_at_the_fermi_level_per_eV_per_atom_of_its_element": {"La 5d": 0.74, "La 4f": 0.074, "Co 3d": 0.49}}, "structure": {"cell": {"a": 11.265, "b": 13.646, "c": 7.14}, "sites": [["La", "4a", 0, 0.0275, 0], ["La", "4a", 0, 0.2368, 0.2858], ["La", "8b", 0.1563, 0.468, 0.4795], ["La", "8b", 0.2317, 0.1878, 0.5869], ["Mg", "4a", 0, 0.3227, 0.82], ["Co", "4a", 0, 0.3997, 0.1775], ["Co", "8b", 0.1928, 0.1105, 0.2917]], "relaxed_in": "r²SCAN", "starting_structure": "a calculated one from the Alexandria database"}, "ground_state": {"method": "r²SCAN", "program": "our DFT code", "energy_above_hull_meV_per_atom": 120, "magnetic_order": "none"}, "notes_on_the_results": {"notes": ["Within 1.5 eV of the Fermi level the density of states, per eV and atom and averaged over about 0.1 eV, is highest (2.62) at the lower end of that range. Within 1.5 eV of the Fermi level it is lowest (0.70) at +0.10 eV.", "The remaining notes are on the crystal's structure and ground state.", "The crystal's relaxation moved far from the starting structure."]}, "run_times": {"this_property": ["Our DFT code, r²SCAN single point with density of states (20 atoms, 80 k-points, 576-point k-mesh for the density of states): 5.6 min on 16 vCPUs (Intel Xeon)."]}}